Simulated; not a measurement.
{"formula": "Cr2WF8", "space_group": "P-1", "property": "relaxed structure and formation energy", "method": {"name": "r²SCAN+U (U = 1 eV on Cr and 3 eV on W)", "program": "dft", "known_error": "On oxides and halides with a U in our tests, it missed measured formation enthalpies by 0.03 eV per atom and volumes by 1% on average. Its competing phases and elements may have used any of our builds. Put on one zero, their energies agreed within 0.13 meV per atom in nine of ten, but about one magnetic run in fifty ended in another state."}, "notes": ["A learned potential took the relaxation's first steps, and DFT finished it. No distortion of lower symmetry was looked for, except any that an order of spins or orbitals brings, so the crystal may be unstable against one.", "The values with spin–orbit coupling rest on a further run, with no atom moved and the spins started along c. All the others leave it out.", "The hull is built from a list of measured and predicted phases of these elements, in the same method. Most of those were relaxed by a learned potential and then loosely by DFT, which in a few left the potential's cell as it was.", "The energies of the metals with a U, and of O₂, F₂ and Cl₂, each have a shift that is fitted to measured formation enthalpies.", "In our tests on fluorides of Cr and Co, the method favoured the metal's higher valence by about 0.2 eV per metal atom, which bears on the energy above the hull.", "A label such as F1 counts that element's sites, in the structure's order.", "The formation energy is relative to Cr's fitted energy, W's fitted energy and F₂'s fitted energy.", "Our list of phases has no other structure of this formula, so none was compared.", "Its gap is called direct or indirect in the zone of the magnetic cell, which is twice as large as the crystal's primitive cell and folds its bands.", "The formation energy isn't corrected for spin–orbit coupling.", "The gap in r²SCAN+U may be too narrow, but a U on Mo or W can also open a gap in a crystal that is really a metal.", "The magnetic orders were compared without spin–orbit coupling, which is strong on W, and can change which is lowest.", "r²SCAN+U can choose the wrong magnetic order, or give one to a crystal that really has none."], "caution": "Some of these results are doubtful; see the notes after them.", "values": {"formation_energy_eV_per_atom": -2.632, "energy_above_hull_meV_per_atom": 191, "band_gap_eV": 1.33, "gap_is_direct": true, "least_direct_gap_eV": 1.33, "density_g_per_cm3": 5.1, "volume_Å3_per_atom": 13.01, "magnetic_order": "antiferromagnetic", "kind_of_order_is_decided_in_this_method": true, "net_moment_μB_per_formula_unit": 0.0, "band_gap_with_spin_orbit_eV": 1.33, "dimensions_of_bonding": 3, "is_polar": false, "nearest_neighbours_Å": {"W–F": 1.94, "Cr–F": 2.0}, "neighbours": {"Cr": "6 F (5 at 2.00 to 2.24 and 1 at 2.53 Å) [CrF₆ octahedron, uneven bonds, angles 78 to 113°]", "W": "6 F (2 at 1.94, 2 at 1.97 and 2 at 2.04 Å) [WF₆ octahedron, angles 79 to 101°]", "F1": "1 Cr at 2.00 Å and 1 W at 2.04 Å (Cr–F–W 145°)", "F2": "1 W at 1.97 Å and 1 Cr at 2.06 Å (W–F–Cr 146°)", "F3": "3 Cr (2 at 2.01 and 1 at 2.53 Å, the nearest two 175° apart)", "F4": "1 W at 1.94 Å and 1 Cr at 2.24 Å (W–F–Cr 145°)"}, "shortest_distances_of_other_pairs_Å": {"Cr–Cr": 3.18, "Cr–W": 3.85}, "lowest_mixture_of_other_formulas": [{"formula": "CrF3", "space_group": "R-3c", "share_of_atoms": 0.485, "formation_energy_eV_per_atom": -3.044, "structure_is_from": "the Materials Project"}, {"formula": "CrWF6", "space_group": "R-3", "share_of_atoms": 0.485, "formation_energy_eV_per_atom": -2.777, "structure_is_by_analogy": true}, {"formula": "W", "share_of_atoms": 0.03}], "energy_above_that_mixture_meV_per_atom": 191}, "structure": {"cell": {"a": 4.01, "b": 5.866, "c": 6.536, "alpha": 68.66, "beta": 87.91, "gamma": 88.51}, "sites": [["Cr", "2i", 0.2386, 0.3516, 0.3919], ["W", "1a", 0, 0, 0], ["F", "2i", 0.2319, 0.1049, 0.6984], ["F", "2i", 0.2438, 0.6898, 0.1423], ["F", "2i", 0.2618, 0.6368, 0.6028], ["F", "2i", 0.2535, 0.1806, 0.1366]], "relaxed_in": "r²SCAN+U (U = 1 eV on Cr and 3 eV on W)", "before_relaxation": {"source": "a calculated one from the Alexandria database", "space_group": "P-1", "cell": {"a": 4.154, "b": 6.157, "c": 6.444, "alpha": 68.94, "beta": 87.54, "gamma": 88.06}, "sites": [["Cr", "2i", 0.2519, 0.3667, 0.383], ["W", "1a", 0, 0, 0], ["F", "2i", 0.2399, 0.1083, 0.6921], ["F", "2i", 0.2465, 0.6968, 0.1307], ["F", "2i", 0.2497, 0.6133, 0.6064], ["F", "2i", 0.2519, 0.1678, 0.148]]}}, "notes_on_the_results": {"notes": ["Through its 6 F, Cr shares edges with 2 Cr, and corners with 2 Cr (Cr–F–Cr 175°) and 3 W. Through its 6 F, W shares corners with 6 Cr.", "The lowest calculated mixture of competing phases rests on the fitted energy of W, with which that metal's compounds are usually off by 0.1 eV for each of its atoms, and seldom by over 0.3. Alloys and other metal-rich compounds of W are left out in r²SCAN+U, and one of them might lower the mixture.", "Occupations of the d shells' natural orbitals, out of 1 for each spin, with U = 1 eV on Cr and 3 eV on W: Cr, majority 0.99, 0.98 × 2, 0.96, 0.15 and minority 0.11, 0.06, 0.05, 0.04 × 2; W, majority 0.98, 0.96, 0.28, 0.25, 0.21 and minority 0.27, 0.24, 0.17, 0.14, 0.12.", "The electrons with a U may settle in several states, and this is the lowest that a search found in this cell."]}, "run_times": {"relaxation_and_ground_state": ["The learned potential PET-OMat, first guess at the structure, which DFT may not use (11 atoms): 12 s on 4 vCPUs (AMD EPYC).", "r²SCAN+U single point, 11 runs (11 atoms, spin-polarised): from 14 s (72 k-points, light settings) to 30 s (72 k-points) on 4 vCPUs (AMD EPYC), summing to 3.4 min.", "r²SCAN+U single point, 25 runs (spin-polarised): from 6 s (22 atoms, 3×3×3 k-mesh, light settings) to 21 s (22 atoms, 150 k-points) on 16 vCPUs (AMD EPYC), summing to 4.3 min.", "r²SCAN+U search for the lowest filling of the orbitals, 2 runs (spin-polarised, light settings): 14 s (22 atoms, 8 k-points) and 1.7 min (11 atoms, 18 k-points) on 4 vCPUs (AMD EPYC).", "r²SCAN+U relaxation, 2 runs (spin-polarised): 24 s (22 atoms, 36 k-points, 9 steps) and 34 s (11 atoms, 120 k-points, 13 steps) on 16 vCPUs (AMD EPYC).", "r²SCAN+U single point with band energies, 3 runs (22 atoms, spin-polarised): from 12 s (3×3×3 k-mesh, bands at 12 k-points) to 40 s (150 k-points, bands at 145 k-points) on 16 vCPUs (AMD EPYC), summing to 80 s.", "r²SCAN+U+SOC single point with band energies (22 atoms, 3×3×3 k-mesh, bands at 12 k-points): 35 s on 16 vCPUs (AMD EPYC).", "Together these used 2.3 vCPU-hours."]}}